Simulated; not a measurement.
{"formula": "CoPdTeO6", "space_group": "P-31c", "property": "lattice thermal conductivity", "of": {"temperature_K": 300}, "method": {"name": "the phonons' Boltzmann equation with three-phonon, four-phonon and isotope scattering but none by spins, and wave-like tunnelling between branches, on forces from r²SCAN+U", "program": "The DFT code, phono3py 4.13 and FourPhonon 1.3, with our own scripts for the force constants", "known_error": "In our test of r²SCAN near 300 K on 44 crystals that are bonded in three dimensions, it lay typically 13% above single crystals' measured values and 50% above polycrystals', and one in ten was off by a factor of 2. None of those was a metal or a magnet, or held hydrogen."}, "notes": ["The conductivity is a mean over directions, for the perfect lattice as it is at 0 K, whether or not that survives to this temperature.", "The force constants were fitted to the forces in 78 randomly displaced supercells, with Born charges found by perturbation theory with PBEsol+U, on the crystal as relaxed in that, with a U of 3.32 eV on Co.", "The forces are those of the antiferromagnetic state that was calculated, at 0 K. Heat that the spins carry is left out, and so is their scattering of phonons. That scattering would lower the lattice's part, above all where the spins are disordered. In our test at 300 K, MnF₂, MnO and MnTe, and NiO and Fe₂O₃ with a U, came out at 0.7 to 1.4 times their measured conductivities, but Cr₂O₃ at 3.4 times.", "The strongest bonds set the cubic forces' share, which says little of a loosely held atom.", "The carriers' medians are weighted by the heat that each mode carries, and that of the free path needn't be the product of the other two. These medians follow whichever modes still carry the heat, so more scattering can raise them.", "The carriers' speed along a direction is only its part that way, and the figures that name no direction are of the mean.", "Branches are counted from the lowest at each wavevector.", "The phonons' mesh has 405 wavevectors, and a listed mode's share of the heat is that of all its equivalent wavevectors together. The modes nearest Γ also stand for the longer waves that the mesh misses, so their shares, and those of the lowest frequencies, depend on the mesh.", "Tunnelling between branches is in the conductivity, and is left out of the shares of the heat and of the medians.", "The crystal is taken as perfectly ordered, and any mixing of its elements on one kind of site, as in a solid solution, would usually lower the conductivity, and greatly if their masses differ widely.", "The heat capacity and the diffusivity too are the vibrations' alone.", "Wavevectors q are in the reciprocal axes of the conventional cell.", "The values leave out spin–orbit coupling.", "The remaining notes are on the crystal's structure and ground state.", "In our tests on oxides, the gap in r²SCAN with a U missed measured ones by 0.5 eV on average, and was about as often too wide as too narrow.", "r²SCAN+U can choose the wrong magnetic order, or give one to a crystal that really has none."], "structure": {"cell": {"a": 5.092, "c": 8.917}, "sites": [["Co", "2b", 0, 0, 0], ["Pd", "2c", "1/3", "2/3", 0.25], ["Te", "2d", "2/3", "1/3", 0.25], ["O", "12i", 0.0085, 0.3541, 0.6314]], "relaxed_in": "r²SCAN+U (U = 2.3 eV on Co)", "starting_structure": "a calculated one from the Alexandria database"}, "values": {"conductivity_W_per_m_K": 14, "conductivity_by_axis_W_per_m_K": {"a": 17, "b": 17, "c": 8.3}, "isotopically_pure_conductivity_W_per_m_K": 14, "conductivity_in_100_nm_grains_W_per_m_K": 8.2, "conductivity_by_axis_within_one_100_nm_grain_W_per_m_K": {"a": 9.8, "b": 9.8, "c": 5.1}, "frequency_below_which_heat_is_carried_in_100_nm_grains_cm-1": {"50%": 104, "90%": 246}, "percent_of_heat_by_the_lowest_three_branches_in_100_nm_grains": 49, "lattice_thermal_diffusivity_mm2_per_s": 5.2, "isochoric_heat_capacity_MJ_per_m3_K": 2.71, "heat_carriers": {"median_free_path_nm": 58, "median_speed_km_per_s": 3.2, "median_lifetime_ps": 15, "percent_of_heat_capacity_that_carries_half_the_heat": 1.1}, "heat_carriers_along_the_best_direction": {"median_speed_km_per_s": 2.8, "median_lifetime_ps": 15, "percent_of_heat_capacity_that_carries_half_the_heat": 0.67}, "heat_carriers_along_the_worst_direction": {"median_speed_km_per_s": 2.2, "median_lifetime_ps": 16, "percent_of_heat_capacity_that_carries_half_the_heat": 0.65}, "frequency_below_which_heat_is_carried_cm-1": {"50%": 79, "90%": 195}, "percent_of_heat_by_frequency_cm-1": {"0 to 50": 21, "50 to 100": 40, "100 to 150": 23, "150 to 200": 6, "200 to 250": 4, "250 to 300": 2, "over 300": 3}, "percent_of_heat_by_branch": {"1": 13, "2": 31, "3": 20, "4": 7, "5": 8, "6": 5, "7 to 54": 16}, "modes_that_carry_the_most_heat": [{"branch": 2, "at": "q = (1/9, 0, 0)", "equivalent_wavevectors": 6, "frequency_cm-1": 32, "speed_km_per_s": 3.8, "lifetime_ps": 180, "percent_of_heat": 10.4}, {"branch": 3, "at": "q = (1/9, 0, 0)", "equivalent_wavevectors": 6, "frequency_cm-1": 58, "speed_km_per_s": 6.8, "lifetime_ps": 40, "percent_of_heat": 7.6}, {"branch": 3, "at": "q = (1/9, 0, 1/5)", "equivalent_wavevectors": 12, "frequency_cm-1": 67, "speed_km_per_s": 6.2, "lifetime_ps": 16, "percent_of_heat": 4.1}, {"branch": 1, "at": "q = (1/9, 0, 1/5)", "equivalent_wavevectors": 12, "frequency_cm-1": 36, "speed_km_per_s": 3.2, "lifetime_ps": 51, "percent_of_heat": 3.6}, {"branch": 3, "at": "q = (0, 0, 1/5)", "equivalent_wavevectors": 2, "frequency_cm-1": 37, "speed_km_per_s": 4.9, "lifetime_ps": 93, "percent_of_heat": 3.0}, {"branch": 2, "at": "q = (1/9, 1/9, 0)", "equivalent_wavevectors": 6, "frequency_cm-1": 55, "speed_km_per_s": 3.8, "lifetime_ps": 52, "percent_of_heat": 2.2}, {"branch": 2, "at": "q = (2/9, −1/9, 1/5)", "equivalent_wavevectors": 6, "frequency_cm-1": 63, "speed_km_per_s": 3.6, "lifetime_ps": 56, "percent_of_heat": 2.1}, {"branch": 5, "at": "q = (2/9, 0, 1/5)", "equivalent_wavevectors": 12, "frequency_cm-1": 117, "speed_km_per_s": 5.8, "lifetime_ps": 11, "percent_of_heat": 1.9}], "heat_capacity_weighted_anharmonic_linewidth_percent_of_frequency": 0.74, "cubic_forces_at_classical_thermal_displacements_percent_of_harmonic": 12, "four_phonon_percent_of_heat_carrying_phonons_scattering": 5, "tunnelling_percent_of_conductivity": 2}, "ground_state": {"method": "r²SCAN+U", "program": "dft", "energy_above_hull_meV_per_atom": 0, "magnetic_order": "antiferromagnetic"}, "notes_on_the_results": {"notes": ["The conductivity would be 6% higher without four-phonon scattering, and 1% higher in the relaxation-time approximation.", "Our own correction for the longest sound waves, which phono3py's mesh samples poorly, gives 14% of the conductivity.", "The grains' walls are taken to scatter every phonon. The conductivity in grains includes 0.31 W/(m K) of tunnelling, which was calculated again with the walls' scattering added to the modes' widths. The values by axis within one grain include tunnelling.", "By the fitted force constants, the lowest optical mode at Γ is 83 cm⁻¹, moving the atoms mostly perpendicular to c, with 39% of its kinetic energy on Te, 35% on Pd and 26% on O; and the lowest mode of the waves that double the cell, at A, is 54 cm⁻¹, moving the atoms mostly perpendicular to c, with 35% of its kinetic energy on Te, 29% on Pd, 25% on O and 11% on Co. A mode can be low because its atoms are heavy, so these shares needn't show which atom is held most loosely.", "A separate calculation of its harmonic spectrum, by frozen waves, found no imaginary mode at its own wavevectors."]}, "run_times": {"this_property": ["Drawing of randomly displaced supercells: 2 s on 4 vCPUs (Intel Xeon).", "r²SCAN+U single point, 82 runs (spin-polarised): from 23 s (54 atoms, 2×2×2 k-mesh) to 2.3 min (90 atoms, 18 k-points) on 16 vCPUs (AMD EPYC), summing to 72 min.", "PBEsol+U single point, 4 runs (18 atoms, 48 k-points, spin-polarised): from 6 s (light settings) to 11 s on 4 vCPUs, summing to 31 s.", "PBEsol+U single point (18 atoms, 320 k-points, spin-polarised): 14 s on 16 vCPUs (AMD EPYC).", "PBEsol+U search for the lowest filling of the orbitals, 2 runs (18 atoms, 18 k-points, spin-polarised, light settings): 5 to 26 s each on 4 vCPUs.", "PBEsol+U relaxation (18 atoms, 48 k-points, spin-polarised, 6 steps): 10 s on 16 vCPUs (AMD EPYC).", "PBEsol+U single point with band energies, 3 runs (18 atoms, 320 k-points, spin-polarised): from 15 s (bands at 72 k-points) to 26 s (bands at 105 k-points) on 16 vCPUs (AMD EPYC), summing to 59 s.", "PBEsol+U DFPT permittivity and Born charges with their ground state (18 atoms, 75 k-points, further k-points of its own for the field's response, spin-polarised): 38 s on 16 vCPUs (AMD EPYC).", "phono3py and FourPhonon, phonon Boltzmann transport with three-phonon scattering and randomly sampled four-phonon processes, after a fit of force constants to given forces (18 atoms, 405 three-phonon q-points): 6.6 min on 16 vCPUs (AMD EPYC).", "Together these used 22 vCPU-hours."]}}